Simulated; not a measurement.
{"formula": "Ti2RuGa2", "space_group": "P4/mbm", "property": "orbital make-up of the electronic states", "method": {"name": "r²SCAN, with Löwdin's projections of the states", "program": "our DFT code", "known_error": "In our tests on 61 crystals, our DFT code and VASP agreed within 0.05 eV on a centre and 1 point on a share nine times in ten, but another choice of orbitals often changes a share by 10 to 60% of itself, and typically moves a centre by 0.1 eV, or by 0.3 for an early metal's d and 0.7 for a metal's p."}, "notes": ["Our DFT code projects the states on free atoms' orbitals, made orthogonal by Löwdin's method, and our own script averages over energy, so counts and shares are approximate.", "A shell's centre is the mean energy of the middle 80% of its filled states, over all its element's atoms, and its marks are the means around their 10% and 90% points. Its count includes its share of the bonds, so a formally empty shell has one too.", "Energies are from the Fermi level, and states are counted down to −12 eV, or −17 for Ti 3d, Ga 4s and Ga 4p. A shell may have gaps between its marks, so its centre is a mean and needn't be a level. Weight in a distant band can pull a mark far out, and the centre too.", "Densities of states are of both spins, and are converged to about 5%, except beside narrow peaks and in dips. Those at the Fermi level are averaged over about 0.1 eV, so beside a steep edge they take in its tail.", "The rest of the states lies in shells that aren't named, such as most elements' outer s, or in no orbital, as between the atoms. Most metals' empty p shells aren't projected on, so their neighbours' counts and shares take in part of that weight."], "structure": {"cell": {"a": 6.583, "c": 3.475}, "sites": [["Ti", "4g", 0.1704, 0.6704, 0], ["Ru", "2b", 0, 0, 0.5], ["Ga", "4h", 0.3675, 0.8675, 0.5]], "relaxed_in": "r²SCAN", "starting_structure": "a calculated one from the Alexandria database"}, "values": {"filled_shells": {"Ti 3d": {"electrons_per_atom": 2.9, "centre_eV": -1.99, "lower_mark_eV": -5.1, "upper_mark_eV": -0.6}, "Ru 4d": {"electrons_per_atom": 7.3, "centre_eV": -2.51, "lower_mark_eV": -4.2, "upper_mark_eV": -1.3}, "Ga 4s": {"electrons_per_atom": 1.1, "centre_eV": -7.37, "lower_mark_eV": -9.5, "upper_mark_eV": -3.8}, "Ga 4p": {"electrons_per_atom": 2.4, "centre_eV": -3.19, "lower_mark_eV": -6.8, "upper_mark_eV": -1.3}}, "states_at_the_fermi_level_per_eV_per_atom": 0.18, "mean_states_per_eV_per_atom_in_ranges_from_the_fermi_level": {"−1.5 to 0 eV": 0.56, "−0.3 to 0 eV": 0.19, "0 to 0.3 eV": 0.56, "0 to 1.5 eV": 0.98}, "shares_at_the_fermi_level_percent": {"Ti 3d": 63, "Ru 4d": 25, "Ga 4p": 9, "Ga 4s": 1, "the rest": 2}, "states_at_the_fermi_level_per_eV_per_atom_of_its_element": {"Ti 3d": 0.28, "Ru 4d": 0.22, "Ga 4s": 0.004, "Ga 4p": 0.039}}, "ground_state": {"method": "r²SCAN", "program": "our DFT code", "energy_above_hull_meV_per_atom": 89, "magnetic_order": "none"}, "notes_on_the_results": {"notes": ["Within 1.5 eV of the Fermi level the density of states, per eV and atom and averaged over about 0.1 eV, is highest (1.81) at +0.65 eV. It stays above half of that from +0.23 to +0.83 eV. Within 1.5 eV of the Fermi level it is lowest (0.14) at −0.05 eV."]}, "run_times": {"this_property": ["Our DFT code, r²SCAN single point with density of states (10 atoms, 360 k-points, 1,900-point k-mesh for the density of states): 16 s on 16 vCPUs (AMD EPYC)."]}}